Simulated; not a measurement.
{"step": "CH3C(CH3)N* → CH3C(CH2)N* + H*", "face": "Al₃Ta(110)", "about": "Part of a network of reactions for the thermal atomic layer deposition of Al3Ta on itself. The slab was cut from the crystal at rev-vdW-DF2's lattice (a = 3.846, c = 8.550 Å), and is 8.1 Å thick, with its lowest 57% of atoms held and Al outermost. In rev-vdW-DF2 it had the lowest surface energy of 23 endings of 9 low-index faces that aren't polar, each in its smallest cell, at chemical potentials midway between those of the film's equilibria with its two neighbouring solids. In rev-vdW-DF2's tests of this slab with Cl, CO and an adatom, a finer k-mesh than the energies' moved an energy of adsorption by up to 0.01 eV (0.7%), a wider cell (where the site was the same) by 0.01 eV (0.6%), and more held layers by 0.04 eV (2.3%), where the percentages are of those energies' mean size.", "method": "Plane-wave PAW DFT in our DFT code. rev-vdW-DF2 made the structures and vibrations, from starts that learned potentials proposed, and r²SCAN+rVV10, optB88-vdW and RPBE are single points on those structures. optB88-vdW is close kin to rev-vdW-DF2, so their agreement shows little, and RPBE has no dispersion, so it binds large fragments too weakly. A star marks what is adsorbed. Each fragment is alone in its cell on a clean face, where a film that grows is crowded and rough. Energies are electronic, with no zero-point energy unless they say so. The slab is Al66Ta18, with its lowest 48 atoms held, in a cell of 1.40 nm² by 25 Å, with a dipole correction. Its k-mesh is 2×2 shifted for structures and 3×3 for energies, which are extrapolated from a Gaussian smearing of 0.2 eV. Each energy had a search for lower electronic states. rev-vdW-DF2's also tested for a magnet, and the other methods have spin only where it found one. Wavenumbers are with the slab held still, so by the reduced mass the stretch of a bond to one of its atoms is too low, by up to about half where that atom is much the lighter. Reactants and products are each at their lowest found, and apart, from runs that aren't among those timed here. Atoms count as bonded within 1.22 times the sum of their covalent radii plus 0.1 Å, and hollows of different stacking aren't told apart.", "search": "The learned potential PET-MAD began 18 scans and 40 guesses with the bonds half made, and refined the lowest, which it also tried at 24 other places. Another learned potential climbed from 32 copies of the lowest tops. DFT tried 3 of the lowest paths, and a lower one may exist. Moves between sites and conformers are taken to be faster than the step. One calculator jumped between all these structures, which is the likely cause of any warning on its trajectory's energy.", "known_errors": ["Against 15 barriers of small molecules on Ru, Rh, Ir and NiAl, derived from measurements (three are those of functionals that match molecular beams, one of them RPBE), the mean absolute error was 0.41 eV (46% of the mean size) in rev-vdW-DF2, 0.50 (55%) in r²SCAN+rVV10, 0.35 (39%) in optB88-vdW and 0.16 (18%) in RPBE. On average rev-vdW-DF2 put the 7 from the gas 0.56 eV (77%) too low, the 5 splittings on the surface 0.29 eV (31%) too low and the 3 recombinations 0.28 eV (22%) too high. In rev-vdW-DF2, 29 differences between them of over 0.2 eV (0.87 on average) were 58% off, and 86% had the right sign. So rev-vdW-DF2 missed our pass mark (0.2 eV and 25%, with differences under 50% off and 85% right in sign). RPBE met it. Trends between faces are barely tested. No measured case had a halogen, a precursor or a large ligand, or was on Mo or a silicide.", "A random 162 steps were searched again on PET-MAD alone, about three times as hard and from another seed. In rev-vdW-DF2 its top was over 0.1 eV lower (about 14% of a typical barrier) in 24, and that much higher in 11. Only 10 of the lower ones were converged saddles that lead to the products, and those were at most 0.5 eV lower.", "As a test of the program alone, VASP made r²SCAN+rVV10 single points on the same structures for 1099 steps of smaller fragments without spin. Its barriers differed from our DFT code's by a mean 0.004 eV (0.6% of their mean size), and by at most 0.03."], "outcome": "The top is a saddle that was converged on DFT's forces, with a negative curvature along its mode. DFT relaxations from its two sides gave the structures before and after it. Those could stop at 0.05 eV/Å, so either may be a shelf and no true minimum.", "top_above_the_reactants_eV": {"rev-vdW-DF2": 1.06, "r²SCAN+rVV10": 1.18, "optB88-vdW": 1.05, "RPBE": 1.47, "range": "0.42 eV, 35% of their mean size (0.13 eV without RPBE)"}, "reaction_energy_eV": {"rev-vdW-DF2": 0.64, "r²SCAN+rVV10": 0.69, "optB88-vdW": 0.6, "RPBE": 1.05, "range": "0.45 eV, 60% of their mean size (0.09 eV without RPBE)", "signs": "agree"}, "rates": {"about": "By transition-state theory, at kT/h over the highest in free energy of the top and the two sides, with no tunnelling, diffusion or count of equivalent paths. Where two fragments meet, a constant is per site, and is to be multiplied by both coverages. The adsorbate's atoms vibrate harmonically on a rigid slab, with imaginary modes and those under 50 cm⁻¹ raised to that, which understates the entropy of what is loosely bound.", "°C": [200, 300, 400], "forward": {"rev-vdW-DF2_zero_point_change_to_the_top_eV": -0.18, "rev-vdW-DF2_prefactor_over_the_top_at_300_°C_per_s": "3.8e+11", "log10_rate_constant_per_s": {"rev-vdW-DF2": [2.1, 3.8, 5.0], "r²SCAN+rVV10": [0.9, 2.8, 4.1], "optB88-vdW": [2.3, 3.9, 5.1], "RPBE": [-2.1, 0.3, 2.0], "range": [4.4, 3.6, 3.1], "range_without_RPBE": [1.4, 1.1, 1.0]}}, "backward": {"rev-vdW-DF2_zero_point_change_to_the_top_eV": -0.04, "rev-vdW-DF2_prefactor_over_the_top_at_300_°C_per_s": "6.5e+12", "log10_rate_constant_per_s": {"rev-vdW-DF2": [8.6, 9.4, 9.9], "r²SCAN+rVV10": [8.0, 8.9, 9.5], "optB88-vdW": [8.4, 9.2, 9.8], "RPBE": [8.7, 9.5, 10.0], "range": [0.7, 0.6, 0.5], "range_without_RPBE": [0.6, 0.5, 0.4]}}}, "in_rev-vdW-DF2": {"apart": {"CH3C(CH3)N*": "N to 2 Al", "CH3C(CH2)N*": "N to 2 Al and 1 Ta", "H*": "H to 2 Al"}, "along_the_path": {"before": {"eV_against_the_top_on_the_structures_mesh": -1.06, "parting_C1–H2_Å": 1.1, "bonded": "N to 2 Al"}, "top": {"eV_against_the_top_on_the_structures_mesh": 0.0, "parting_C1–H2_Å": 1.66, "bonded": "H to 1 Al; N to 2 Al and 1 Ta"}, "after": {"eV_against_the_top_on_the_structures_mesh": -0.39, "parting_C1–H2_Å": 2.93, "bonded": "H to 1 Al; N to 2 Al and 1 Ta"}}, "at_the_top": {"bonds_to_the_slab_Å": {"H2–Al(s)": [1.76], "N10–Al(s)": [1.88, 1.88], "N10–Ta(s)": [2.69]}, "own_bonds_Å": {"C1–C5": 1.39, "C5–C6": 1.5, "C5–N10": 1.38}, "bader_charge_e": -1.86, "bader_charges_e": {"C1": -0.06, "C5": 0.42, "C6": 0.0, "N10": -1.82}, "work_function_eV": {"clean": 4.01, "with_it": 3.94}, "d_band_centre_of_the_bonded_atoms_when_clean_eV": 0.47, "largest_move_of_a_slab_atom_Å": 0.23, "wavenumbers_cm-1": "923i 96 104 129 157 222 280 311 444 476 612 652 744 860 947 974 1003 1032 1161 1277 1340 1359 1411 1423 1505 2862 2938 3019 3023 3119", "structure_Å": "C1 0.00 0.00 2.62; H2 -0.11 1.46 1.83; H3 -0.98 -0.31 2.26; H4 0.01 0.45 3.62; C5 1.14 -0.62 2.14; C6 2.47 -0.35 2.79; H7 3.16 0.15 2.08; H8 2.96 -1.30 3.09; H9 2.38 0.29 3.67; N10 1.15 -1.38 0.98; Al(s) -0.19 2.15 0.22; Ta(s) 1.18 0.06 -1.28; Al(s) 2.61 -2.10 0.05; Al(s) -0.31 -2.10 0.04"}}, "run_times": ["a search for a fragment's poses with the learned potential PET-MAD (94 atoms): 480 s on 16 vCPUs (AMD EPYC).", "a search for a step's saddles with the learned potential PET-MAD (94 atoms): 885 s on 16 vCPUs (Intel Xeon).", "rev-vdW-DF2 search for a saddle and its ends in our DFT code, with the learned potential PET-MAD choosing the steps, 2 runs (94 atoms): 456 to 936 s each on 16 vCPUs (AMD EPYC, Intel Xeon).", "rev-vdW-DF2 relaxation of a slab in our DFT code (84 atoms): 35 s on 16 vCPUs (AMD EPYC).", "rev-vdW-DF2 single point on a slab in our DFT code, with a search for lower electronic states, 3 runs (84 to 94 atoms): 18 to 315 s each on 16 vCPUs (AMD EPYC, Intel Xeon).", "r²SCAN+rVV10 single point on a slab in our DFT code, with a search for lower electronic states, 2 runs (84 to 94 atoms): 126 to 252 s each on 16 vCPUs (AMD EPYC, Intel Xeon).", "optB88-vdW single point on a slab in our DFT code, with a search for lower electronic states, 2 runs (84 to 94 atoms): 29 to 53 s each on 16 vCPUs (AMD EPYC).", "RPBE single point on a slab in our DFT code, with a search for lower electronic states, 2 runs (84 to 94 atoms): 28 to 36 s each on 16 vCPUs (AMD EPYC).", "searches for saddles and their ends with a learned potential, and not DFT (94 atoms): 57 s on one shared H100.", "rev-vdW-DF2 force constants of an adsorbate by finite differences in our DFT code, 2 runs (94 atoms): 419 to 493 s each on 16 vCPUs (AMD EPYC)."]}